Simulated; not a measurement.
{"formula": "Ba2Pd3CuGa4", "space_group": "P-4m2", "property": "electric field gradients and quadrupole couplings", "method": {"name": "r²SCAN", "program": "our DFT code", "known_error": "In our tests on 74 crystals, 83 quadrupole couplings of various elements lay typically 10% from the measured ones, and within 25% four times in five, though small ones can be far off."}, "notes": ["The gradients are for atoms at rest. Vzz is the tensor's principal value of largest size. A coupling is the size of eQVzz/h, for the isotope's tabulated quadrupole moment Q (Stone, IAEA, INDC(NDS)-0833, 2021). A site's number counts its element's sites in the structure's order."], "caution": "Some of these results are doubtful; see the notes after them.", "values": {"sites": {"Ba": {"Vzz_1e21_V_per_m2": 0.74, "asymmetry": 0.17, "isotope": "137Ba", "quadrupole_coupling_size_MHz": 4.24, "highest_NQR_line_MHz": 2.13}, "Pd1": {"Vzz_1e21_V_per_m2": 8.98, "asymmetry": 0.0, "isotope": "105Pd", "quadrupole_coupling_size_MHz": 143, "highest_NQR_line_MHz": 43.0}, "Pd2": {"Vzz_1e21_V_per_m2": -4.33, "asymmetry": 0.08, "isotope": "105Pd", "quadrupole_coupling_size_MHz": 69.2, "highest_NQR_line_MHz": 20.7}, "Cu": {"Vzz_1e21_V_per_m2": 3.6, "asymmetry": 0.0, "Vzz_axis": "along c", "isotope": "63Cu", "quadrupole_coupling_size_MHz": 19.1, "highest_NQR_line_MHz": 9.57}, "Ga1": {"Vzz_1e21_V_per_m2": -0.72, "asymmetry": 0.0, "isotope": "69Ga", "quadrupole_coupling_size_MHz": 2.99, "highest_NQR_line_MHz": 1.49}, "Ga2": {"Vzz_1e21_V_per_m2": -1.44, "asymmetry": 0.0, "isotope": "69Ga", "quadrupole_coupling_size_MHz": 5.96, "highest_NQR_line_MHz": 2.98}, "Ga3": {"Vzz_1e21_V_per_m2": 0.89, "asymmetry": 0.14, "isotope": "69Ga", "quadrupole_coupling_size_MHz": 3.69, "highest_NQR_line_MHz": 1.85}}}, "structure": {"cell": {"a": 4.501, "c": 10.424}, "sites": [["Ba", "2g", 0, 0.5, 0.2456], ["Pd", "1a", 0, 0, 0], ["Pd", "2g", 0, 0.5, 0.6259], ["Cu", "1b", 0.5, 0.5, 0], ["Ga", "1c", 0.5, 0.5, 0.5], ["Ga", "1d", 0, 0, 0.5], ["Ga", "2g", 0, 0.5, 0.8886]], "relaxed_in": "r²SCAN", "starting_structure": "a calculated one from the Alexandria database"}, "ground_state": {"method": "r²SCAN", "program": "our DFT code", "energy_above_hull_meV_per_atom": 59, "magnetic_order": "none"}, "notes_on_the_results": {"notes": ["By Löwdin's projections, Cu's d orbitals hold 9.72 electrons, and dxy + dx²−y² − (dxz + dyz)/2 − dz² is −0.02, with z along the axis of Vzz. These counts move charge from anions to cations, so they compare only between sites with like neighbours, and to about 0.03 electron. A positive imbalance makes Vzz more positive, but uneven p orbitals, which aren't counted, often outweigh it.", "The gradient at Pd1 and Pd2 is what is left of large parts that cancel. In our repeats of gradients over 0.3 × 10²¹ V/m² that passed our other checks, our DFT code's and VASP's sizes differed by over a quarter at 3 of 36 sites of Pd and 12 of 55 of Pt.", "At Ba, Pd1, Pd2, Ga1, Ga2 and Ga3, a coarser mesh of k-points may change the gradient by up to a quarter, or by 0.04 × 10²¹ V/m² where it is small."]}, "run_times": {"this_property": ["Our DFT code, r²SCAN single point with electric field gradients (10 atoms, 1,960 k-points): 30 s on 16 vCPUs (AMD EPYC).", "Our DFT code, r²SCAN single point with electric field gradients (10 atoms, 864 k-points): 84 s on 4 vCPUs (Intel Xeon).", "Our DFT code, r²SCAN single point (10 atoms, 432 k-points): 73 s on 4 vCPUs (Intel Xeon).", "Together these used 18 vCPU-minutes."]}}